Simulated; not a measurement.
{"formula": "Ba2TeBr2", "space_group": "P-3m1", "property": "band gap", "method": {"name": "HSE06, without phonons or spin–orbit coupling, but for the values that name the coupling", "program": "dft", "known_error": "In our tests on 150 semiconductors to which it gave 1 to 4 eV, HSE06 missed the measured gap by 0.3 eV on average, and was up to about 1 eV too narrow in ionic ones."}, "notes": ["The change that spin–orbit coupling makes to the gap is from HSE06 made self-consistent with it.", "In our tests on 16 gaps under 4 eV, HSE06 with the coupling was 0.2 eV narrower than measured on average, and it can be 1 eV narrower in an ionic crystal."], "structure": {"cell": {"a": 5.181, "c": 8.539}, "sites": [["Ba", "2d", "1/3", "2/3", 0.2279], ["Te", "1a", 0, 0, 0], ["Br", "2d", "1/3", "2/3", 0.6278]], "relaxed_in": "r²SCAN+rVV10", "starting_structure": "a calculated one, made by putting other elements into a structure from the Materials Project or the Crystallography Open Database and relaxing it with the learned potential PET-OMat"}, "values": {"band_gap_eV": 3.68, "gap_type": "indirect", "valence_top_at": "Γ", "conduction_bottom_at": "M", "least_direct_gap_eV": 3.87, "least_direct_gap_at": "M", "band_gap_with_spin_orbit_eV": 3.43, "least_direct_gap_with_spin_orbit_eV": 3.69}, "ground_state": {"method": "r²SCAN+rVV10", "program": "dft", "energy_above_hull_meV_per_atom": 32, "band_gap_eV": 3.21, "band_gap_with_spin_orbit_eV": 2.99, "magnetic_order": "none"}, "run_times": {"this_property": ["HSE06 single point with band energies (5 atoms, 36 k-points, bands at 3 k-points): 17 s on 16 vCPUs (Intel Xeon Platinum 8259CL).", "HSE06 single point (5 atoms, 36 k-points): 7 s on 16 vCPUs (Intel Xeon 6975P-C).", "HSE06+SOC single point (5 atoms, 36 k-points): 16 s on 16 vCPUs (AMD EPYC).", "Together these used 11 vCPU-minutes."]}}